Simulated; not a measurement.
{"series": "Ions by the loss of X from NiClX, in the gas", "what_changes": "the ligand X", "about": "These values are gathered from the members' own records, and the series may have further members that aren't given here. A pair of members is compared in the methods that have both. The methods disagree on it if two put it in opposite orders, each by more than any stated margin, and it's otherwise too close to tell if one is within that margin. Signs are counted likewise. A percentage is null where the mean size is within the margin. Agreement between methods doesn't show that they're right.", "quantities": [{"quantity": "the threshold at 0 K of dissociative attachment, with the electron on what is lost, in eV", "methods_and_checks": ["A threshold is the least energy that an electron has to bring for the parts at rest, with no barrier or resonance calculated, and a negative one means that the step gives out energy. Single points in PySCF, in a triple-zeta basis with diffuse functions (quadruple zeta for CCSD(T)), on ωB97X-D3(BJ) structures, with a shared spin–orbit shift and, unless the value is vertical, zero-point energy. A member may never have been made. Each ion has the lowest form that any start reached. Other isomers weren't searched for, and may lie lower. Thresholds of attachment aren't checked against measurements."], "members": [{"member": "e⁻ + NiHCl → NiCl + H⁻ (X = H)", "note": "In the reference determinant of B2GP-PLYP-D3(BJ), NiCl is a mixture of spins (⟨S²⟩ is 1.59, against 0.75 for a pure doublet), which makes B2GP-PLYP-D3(BJ) less sure. In ωB97M-V and B2GP-PLYP-D3(BJ), NiCl slid away from the electronic state that it started in.", "ωB97M-V": 1.58, "PBE0-D3(BJ)": 1.82, "r²SCAN-D4": 2.03, "B2GP-PLYP-D3(BJ)": 2.38, "CCSD(T)": 1.75}, {"member": "e⁻ + NiFCl → NiCl + F⁻ (X = F)", "note": "In the reference determinant of B2GP-PLYP-D3(BJ), NiCl is a mixture of spins (⟨S²⟩ is 1.59, against 0.75 for a pure doublet), which makes B2GP-PLYP-D3(BJ) less sure. In ωB97M-V and B2GP-PLYP-D3(BJ), NiCl slid away from the electronic state that it started in.", "ωB97M-V": 1.28, "PBE0-D3(BJ)": 1.46, "r²SCAN-D4": 1.82, "B2GP-PLYP-D3(BJ)": 1.87, "CCSD(T)": 1.54}, {"member": "e⁻ + NiCl2 → NiCl + Cl⁻ (X = Cl)", "note": "In the reference determinant of B2GP-PLYP-D3(BJ), NiCl is a mixture of spins (⟨S²⟩ is 1.59, against 0.75 for a pure doublet), which makes B2GP-PLYP-D3(BJ) less sure. In ωB97M-V and B2GP-PLYP-D3(BJ), NiCl slid away from the electronic state that it started in.", "ωB97M-V": 0.15, "PBE0-D3(BJ)": 0.38, "r²SCAN-D4": 0.71, "B2GP-PLYP-D3(BJ)": 0.77, "CCSD(T)": 0.4}, {"member": "e⁻ + NiClBr → NiCl + Br⁻ (X = Br)", "note": "In the reference determinant of B2GP-PLYP-D3(BJ), NiCl is a mixture of spins (⟨S²⟩ is 1.59, against 0.75 for a pure doublet), which makes B2GP-PLYP-D3(BJ) less sure. In ωB97M-V and B2GP-PLYP-D3(BJ), NiCl slid away from the electronic state that it started in.", "ωB97M-V": -0.13, "PBE0-D3(BJ)": 0.11, "r²SCAN-D4": 0.44, "B2GP-PLYP-D3(BJ)": 0.5, "CCSD(T)": 0.09}, {"member": "e⁻ + NiCl(NH2) → NiCl + NH2⁻ (X = NH2, amido)", "note": "In the reference determinant of B2GP-PLYP-D3(BJ), NiCl is a mixture of spins (⟨S²⟩ is 1.59, against 0.75 for a pure doublet), which makes B2GP-PLYP-D3(BJ) less sure. In ωB97M-V and B2GP-PLYP-D3(BJ), NiCl slid away from the electronic state that it started in.", "ωB97M-V": 2.37, "PBE0-D3(BJ)": 2.64, "r²SCAN-D4": 2.9, "B2GP-PLYP-D3(BJ)": 2.96, "CCSD(T)": 2.57}, {"member": "e⁻ + NiCl(OH) → NiCl + OH⁻ (X = OH, hydroxo)", "note": "In the reference determinant of B2GP-PLYP-D3(BJ), NiCl is a mixture of spins (⟨S²⟩ is 1.59, against 0.75 for a pure doublet), which makes B2GP-PLYP-D3(BJ) less sure. In ωB97M-V and B2GP-PLYP-D3(BJ), NiCl slid away from the electronic state that it started in.", "ωB97M-V": 1.93, "PBE0-D3(BJ)": 2.16, "r²SCAN-D4": 2.48, "B2GP-PLYP-D3(BJ)": 2.5, "CCSD(T)": 2.16}], "agreement": {"margin": 0.05, "all methods": {"on_each_member's_sign": {"agree": 5, "disagree": 1}, "on_each_pair's_order": {"agree": 15, "disagree": 0}}, "PBE0-D3(BJ) against ωB97M-V": {"on_each_member's_sign": {"agree": 5, "disagree": 1}, "on_each_pair's_order": {"agree": 15, "disagree": 0}, "mean_difference": 0.232, "mean_absolute_difference_as_percent_of_the_mean_size": 18.7, "mean_absolute_difference_in_changes_between_members_as_percent_of_their_mean_size": 2.7}, "r²SCAN-D4 against ωB97M-V": {"on_each_member's_sign": {"agree": 5, "disagree": 1}, "on_each_pair's_order": {"agree": 15, "disagree": 0}, "mean_difference": 0.533, "mean_absolute_difference_as_percent_of_the_mean_size": 43.0, "mean_absolute_difference_in_changes_between_members_as_percent_of_their_mean_size": 3.9}, "B2GP-PLYP-D3(BJ) against ωB97M-V": {"on_each_member's_sign": {"agree": 5, "disagree": 1}, "on_each_pair's_order": {"agree": 15, "disagree": 0}, "mean_difference": 0.633, "mean_absolute_difference_as_percent_of_the_mean_size": 51.1, "mean_absolute_difference_in_changes_between_members_as_percent_of_their_mean_size": 7.2}, "CCSD(T) against ωB97M-V": {"on_each_member's_sign": {"agree": 5, "disagree": 1}, "on_each_pair's_order": {"agree": 15, "disagree": 0}, "mean_difference": 0.222, "mean_absolute_difference_as_percent_of_the_mean_size": 17.9, "mean_absolute_difference_in_changes_between_members_as_percent_of_their_mean_size": 3.4}}}, {"quantity": "the threshold at 0 K of dissociative ionisation, in eV", "methods_and_checks": ["A threshold is the least energy that an electron has to bring for the parts at rest, with no barrier or resonance calculated, and a negative one means that the step gives out energy. Single points in PySCF, in a triple-zeta basis with diffuse functions (quadruple zeta for CCSD(T)), on ωB97X-D3(BJ) structures, with a shared spin–orbit shift and, unless the value is vertical, zero-point energy. A member may never have been made. Each ion has the lowest form that any start reached. Other isomers weren't searched for, and may lie lower. The check that follows covers only the members that are marked as within it. On 16 measured thresholds of dissociative ionisation (of halomethanes, three hydrides and three carbonyls), ωB97M-V is off by a mean of 0.25 eV (2.1%), which passes the limit of 3% that was set beforehand, as do its trends."], "members": [{"member": "e⁻ + NiHCl → NiCl⁺ + H + 2 e⁻ (X = H)", "ωB97M-V": 11.56, "PBE0-D3(BJ)": 11.46, "r²SCAN-D4": 11.53, "B2GP-PLYP-D3(BJ)": 11.59, "CCSD(T)": 11.64}, {"member": "e⁻ + NiFCl → NiCl⁺ + F + 2 e⁻ (X = F)", "ωB97M-V": 13.83, "PBE0-D3(BJ)": 13.73, "r²SCAN-D4": 13.92, "B2GP-PLYP-D3(BJ)": 13.93, "CCSD(T)": 14.05}, {"member": "e⁻ + NiCl2 → NiCl⁺ + Cl + 2 e⁻ (X = Cl)", "ωB97M-V": 12.96, "PBE0-D3(BJ)": 12.95, "r²SCAN-D4": 13.1, "B2GP-PLYP-D3(BJ)": 12.98, "CCSD(T)": 13.1}, {"member": "e⁻ + NiClBr → NiCl⁺ + Br + 2 e⁻ (X = Br)", "ωB97M-V": 12.31, "PBE0-D3(BJ)": 12.42, "r²SCAN-D4": 12.58, "B2GP-PLYP-D3(BJ)": 12.43, "CCSD(T)": 12.52}, {"member": "e⁻ + NiCl(NH2) → NiCl⁺ + NH2 + 2 e⁻ (X = NH2, amido)", "ωB97M-V": 12.26, "PBE0-D3(BJ)": 12.23, "r²SCAN-D4": 12.26, "B2GP-PLYP-D3(BJ)": 12.31, "CCSD(T)": 12.46}, {"member": "e⁻ + NiCl(OH) → NiCl⁺ + OH + 2 e⁻ (X = OH, hydroxo)", "ωB97M-V": 12.85, "PBE0-D3(BJ)": 12.79, "r²SCAN-D4": 12.91, "B2GP-PLYP-D3(BJ)": 12.94, "CCSD(T)": 13.11}], "agreement": {"margin": 0.05, "all methods": {"on_each_member's_sign": {"agree": 6, "disagree": 0}, "on_each_pair's_order": {"agree": 13, "disagree": 0, "too_close_to_tell": 2}}, "PBE0-D3(BJ) against ωB97M-V": {"on_each_member's_sign": {"agree": 6, "disagree": 0}, "on_each_pair's_order": {"agree": 14, "disagree": 0, "too_close_to_tell": 1}, "mean_difference": -0.0317, "mean_absolute_difference_as_percent_of_the_mean_size": 0.5, "mean_absolute_difference_in_changes_between_members_as_percent_of_their_mean_size": 9.6}, "r²SCAN-D4 against ωB97M-V": {"on_each_member's_sign": {"agree": 6, "disagree": 0}, "on_each_pair's_order": {"agree": 14, "disagree": 0, "too_close_to_tell": 1}, "mean_difference": 0.0883, "mean_absolute_difference_as_percent_of_the_mean_size": 0.8, "mean_absolute_difference_in_changes_between_members_as_percent_of_their_mean_size": 13.9}, "B2GP-PLYP-D3(BJ) against ωB97M-V": {"on_each_member's_sign": {"agree": 6, "disagree": 0}, "on_each_pair's_order": {"agree": 13, "disagree": 0, "too_close_to_tell": 2}, "mean_difference": 0.0683, "mean_absolute_difference_as_percent_of_the_mean_size": 0.5, "mean_absolute_difference_in_changes_between_members_as_percent_of_their_mean_size": 5.4}, "CCSD(T) against ωB97M-V": {"on_each_member's_sign": {"agree": 6, "disagree": 0}, "on_each_pair's_order": {"agree": 13, "disagree": 0, "too_close_to_tell": 2}, "mean_difference": 0.185, "mean_absolute_difference_as_percent_of_the_mean_size": 1.5, "mean_absolute_difference_in_changes_between_members_as_percent_of_their_mean_size": 8.2}}}, {"quantity": "the threshold at 0 K of dissociative attachment, with the electron on what remains, in eV", "methods_and_checks": ["A threshold is the least energy that an electron has to bring for the parts at rest, with no barrier or resonance calculated, and a negative one means that the step gives out energy. Single points in PySCF, in a triple-zeta basis with diffuse functions (quadruple zeta for CCSD(T)), on ωB97X-D3(BJ) structures, with a shared spin–orbit shift and, unless the value is vertical, zero-point energy. A member may never have been made. Each ion has the lowest form that any start reached. Other isomers weren't searched for, and may lie lower. Thresholds of attachment aren't checked against measurements."], "members": [{"member": "e⁻ + NiHCl → NiCl⁻ + H (X = H)", "note": "The methods disagree on the spin of NiCl⁻: the singlet is lower in B2GP-PLYP-D3(BJ), by up to 0.49 eV. The relaxed NiCl⁻ is taken as the triplet in every method.", "ωB97M-V": 1.0, "PBE0-D3(BJ)": 0.97, "r²SCAN-D4": 1.07, "B2GP-PLYP-D3(BJ)": 1.21, "CCSD(T)": 1.07}, {"member": "e⁻ + NiFCl → NiCl⁻ + F (X = F)", "note": "The methods disagree on the spin of NiCl⁻: the singlet is lower in B2GP-PLYP-D3(BJ), by up to 0.49 eV. The relaxed NiCl⁻ is taken as the triplet in every method.", "ωB97M-V": 3.27, "PBE0-D3(BJ)": 3.24, "r²SCAN-D4": 3.47, "B2GP-PLYP-D3(BJ)": 3.55, "CCSD(T)": 3.48}, {"member": "e⁻ + NiCl2 → NiCl⁻ + Cl (X = Cl)", "note": "The methods disagree on the spin of NiCl⁻: the singlet is lower in B2GP-PLYP-D3(BJ), by up to 0.49 eV. The relaxed NiCl⁻ is taken as the triplet in every method.", "ωB97M-V": 2.4, "PBE0-D3(BJ)": 2.46, "r²SCAN-D4": 2.64, "B2GP-PLYP-D3(BJ)": 2.61, "CCSD(T)": 2.52}, {"member": "e⁻ + NiClBr → NiCl⁻ + Br (X = Br)", "note": "The methods disagree on the spin of NiCl⁻: the singlet is lower in B2GP-PLYP-D3(BJ), by up to 0.49 eV. The relaxed NiCl⁻ is taken as the triplet in every method.", "ωB97M-V": 1.76, "PBE0-D3(BJ)": 1.93, "r²SCAN-D4": 2.12, "B2GP-PLYP-D3(BJ)": 2.06, "CCSD(T)": 1.95}, {"member": "e⁻ + NiCl(NH2) → NiCl⁻ + NH2 (X = NH2, amido)", "note": "The methods disagree on the spin of NiCl⁻: the singlet is lower in B2GP-PLYP-D3(BJ), by up to 0.49 eV. The relaxed NiCl⁻ is taken as the triplet in every method.", "ωB97M-V": 1.7, "PBE0-D3(BJ)": 1.74, "r²SCAN-D4": 1.8, "B2GP-PLYP-D3(BJ)": 1.93, "CCSD(T)": 1.89}, {"member": "e⁻ + NiCl(OH) → NiCl⁻ + OH (X = OH, hydroxo)", "note": "The methods disagree on the spin of NiCl⁻: the singlet is lower in B2GP-PLYP-D3(BJ), by up to 0.49 eV. The relaxed NiCl⁻ is taken as the triplet in every method.", "ωB97M-V": 2.3, "PBE0-D3(BJ)": 2.3, "r²SCAN-D4": 2.46, "B2GP-PLYP-D3(BJ)": 2.56, "CCSD(T)": 2.54}], "agreement": {"margin": 0.05, "all methods": {"on_each_member's_sign": {"agree": 6, "disagree": 0}, "on_each_pair's_order": {"agree": 14, "disagree": 0, "too_close_to_tell": 1}}, "PBE0-D3(BJ) against ωB97M-V": {"on_each_member's_sign": {"agree": 6, "disagree": 0}, "on_each_pair's_order": {"agree": 15, "disagree": 0}, "mean_difference": 0.035, "mean_absolute_difference_as_percent_of_the_mean_size": 2.7, "mean_absolute_difference_in_changes_between_members_as_percent_of_their_mean_size": 9.4}, "r²SCAN-D4 against ωB97M-V": {"on_each_member's_sign": {"agree": 6, "disagree": 0}, "on_each_pair's_order": {"agree": 15, "disagree": 0}, "mean_difference": 0.188, "mean_absolute_difference_as_percent_of_the_mean_size": 9.1, "mean_absolute_difference_in_changes_between_members_as_percent_of_their_mean_size": 13.7}, "B2GP-PLYP-D3(BJ) against ωB97M-V": {"on_each_member's_sign": {"agree": 6, "disagree": 0}, "on_each_pair's_order": {"agree": 14, "disagree": 0, "too_close_to_tell": 1}, "mean_difference": 0.248, "mean_absolute_difference_as_percent_of_the_mean_size": 12.0, "mean_absolute_difference_in_changes_between_members_as_percent_of_their_mean_size": 4.9}, "CCSD(T) against ωB97M-V": {"on_each_member's_sign": {"agree": 6, "disagree": 0}, "on_each_pair's_order": {"agree": 14, "disagree": 0, "too_close_to_tell": 1}, "mean_difference": 0.17, "mean_absolute_difference_as_percent_of_the_mean_size": 8.2, "mean_absolute_difference_in_changes_between_members_as_percent_of_their_mean_size": 8.0}}}]}